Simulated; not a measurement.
{"formula": "Ag3Cl3F2", "space_group": "Cm", "property": "refractive index and optical absorption", "method": {"name": "r²SCAN by independent particles, moved to HSE06's gap, without excitons, local fields, phonons or spin–orbit coupling", "program": "dft", "known_error": "In our tests on 54 crystals with direct gaps over 1.2 eV, it missed the refractive index measured below the gap by 3% on average, while Abbe numbers were about a quarter too high, and absorption near the edge was often only half the measured."}, "notes": ["The onsets share the error of HSE06's gap. In our one test on a compound with trivalent Cu, Ag or Au, the mixed-valent AgO, HSE06's gap was a few tenths of an eV narrower than the measured one, though it often overstates other metals' gaps between d levels.", "Coordinates of k are in the reciprocal axes of the conventional cell."], "caution": "Some of these results are doubtful; see the notes after them.", "values": {"refractive_index_at_long_wavelengths": 4.83, "electronic_permittivity": 23.3, "refractive_index_at_589_nm": 1.11, "refractive_index_at_589_nm_by_polarisation": {"at 34° from a": 1.21, "at 35° from c": 1.25, "along b": 1.33}, "birefringence_at_long_wavelengths": 2.707, "birefringence_at_589_nm": 0.121, "abbe_number": null, "onset_of_direct_absorption_at_1_per_μm_eV": 0.41, "onset_above_band_gap_eV": 0.16, "onset_of_direct_absorption_at_10_per_μm_eV": 0.47, "direct_absorption_at_589_nm_per_μm": 40, "efficiency_of_an_ideal_solar_cell_0.5_μm_thick_by_direct_absorption_percent": 2.8}, "structure": {"cell": {"a": 12.318, "b": 4.943, "c": 11.898, "beta": 90.88}, "sites": [["Ag", "2a", 0, 0, 0], ["Ag", "2a", 0.0236, 0, 0.4015], ["Ag", "2a", 0.0529, 0, 0.713], ["Ag", "2a", 0.6628, 0, 0.2206], ["Ag", "2a", 0.703, 0, 0.9006], ["Ag", "2a", 0.7331, 0, 0.5176], ["Cl", "2a", 0.0728, 0, 0.1964], ["Cl", "2a", 0.2036, 0, 0.5057], ["Cl", "2a", 0.6401, 0, 0.703], ["Cl", "2a", 0.8032, 0, 0.0765], ["Cl", "2a", 0.8374, 0, 0.3384], ["Cl", "2a", 0.8818, 0, 0.8228], ["F", "2a", 0.139, 0, 0.879], ["F", "2a", 0.5602, 0, 0.9938], ["F", "2a", 0.5771, 0, 0.3765], ["F", "2a", 0.9511, 0, 0.5641]], "relaxed_in": "r²SCAN", "starting_structure": "a calculated one from the Alexandria database"}, "ground_state": {"method": "r²SCAN", "program": "dft", "energy_above_hull_meV_per_atom": 53, "magnetic_order": "none"}, "notes_on_the_results": {"notes": ["Every transition is moved up by 0.20 eV, which makes the least direct gap 0.41 eV, as in HSE06. The band gap in HSE06 is 0.25 eV, and without phonons nothing is absorbed between the two.", "The transition across r²SCAN's least direct gap, at a point near k = (0.31, 0.31, 0.44), is weak: its Kane energy 2|p|²/m is 0.14 eV, as a mean over polarisations. No transition at that point up to 3.0 eV higher has a mean Kane energy of 1 eV. But absorption is strong just above that gap, so the transition across the least direct gap doesn't describe the edge.", "The polarisations' onsets lie close together: their spread, from where one reaches 1 per μm to where all do, is 0.06 eV.", "Up to 7 eV, the mean ε₂, smoothed by 0.1 eV, has peaks of 31 at 0.6 eV and 0.95 at 3.3 eV.", "Light of 589 nm lies above the direct gap, so the index there is the real part of a complex one, which we haven't tested and which can change fast with the wavelength. The mean index doesn't rise from 656 nm to 486, where it is 1.34 and 0.66, so it has no Abbe number.", "Sunlight (AM1.5G) offers 69.0 mA/cm² above the band gap of 0.25 eV, of which a film 500 nm thick on a mirror, with no reflection at its front, absorbs 66.9 by direct transitions. With only the radiative loss of a perfect absorber with that gap, a film's efficiency would be 2.8%. That is as uncertain as the absorption near the edge.", "The shift exceeds the gap that it corrects, so the strength of the absorption near the edge is uncertain.", "Where absorption is strong near so narrow a direct gap, a small error in that gap changes the index greatly, even at long wavelengths. So the index, the permittivity and any birefringence may be far off.", "In hindsight, the test on AgO probably shows no error of HSE06's.", "The remaining notes are on the crystal's structure and ground state.", "In r²SCAN, a gap as narrow as this crystal's is often half the real one, or less."]}, "run_times": {"this_property": ["HSE06 single point with band energies, 4 runs (16 atoms, 60 k-points): from 83 s (bands at 17 k-points) to 1.7 min (bands at 16 k-points) on 32 vCPUs (Intel Xeon), summing to 6.2 min.", "HSE06 single point (16 atoms, 60 k-points): 55 s on 32 vCPUs (Intel Xeon).", "r²SCAN single point with independent-particle optics (16 atoms, 160 k-points, 40-point k-mesh for the optics, 160 bands, k·p interpolation between the k-points): 76 s on 16 vCPUs (Intel Xeon).", "r²SCAN single point with independent-particle optics (16 atoms, 160 k-points, 1 k-point for the optics, 20 empty bands): 31 s on 16 vCPUs (Intel Xeon).", "Together these used 4.2 vCPU-hours."]}}